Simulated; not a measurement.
{"film": "NbSi2", "face": "NbSi₂(10-12)", "precursor": "NbF5", "co_reactants": ["Si2H6"], "about": "A calculated cycle of thermal atomic layer deposition (ALD), in growth on one face of the film itself, so it says nothing of nucleation on another material. Its values are calculated, and use a measurement only where they say so. The precursor and the process may never have been tried, and volatility wasn't calculated. * marks an adsorbed species, (g) a gas and (s) a solid. Formulas show which atoms are joined, and no multiple bonds.", "caveat": "In rev-vdW-DF2's tests of this slab with Cl, CO and an adatom, a finer k-mesh than the energies' moved an energy of adsorption by up to 0.006 eV (0.5%), a wider cell (where the site was the same) by 0.01 eV (1.0%), and more held layers by 0.03 eV (2.5%), where the percentages are of those energies' mean size.", "series": ["Thermal ALD on NbSi₂(10-12) with Si2H6, in which the metal's precursor changes", "Thermal ALD on NbSi₂(10-12) from NbF5, in which the co-reactant changes", "Thermal ALD from NbF5 and Si2H6, in which the film or its face changes"], "conditions": "NbF5 at 10 Pa for 2 s, then Si2H6 at 100 Pa for 10 s, each followed by 5 s in vacuum. Single NbF5 units are in equilibrium with larger molecules, which are taken to land as such units with no barrier.", "method": {"slab": "The slab was cut from the crystal at rev-vdW-DF2's lattice (a = 4.810, c = 6.607 Å), and is 7.6 Å thick, with its lowest 52% of atoms held and Si outermost. In rev-vdW-DF2 it had the lowest surface energy, by only 1 to 3%, of 24 endings of 6 low-index faces that aren't polar, each in its smallest cell, at chemical potentials midway between those of the film's equilibria with its two neighbouring solids.", "dft": "Plane-wave PAW DFT in our DFT code. Each adsorbed fragment and each step was calculated alone on a slab about 11 to 14 Å wide. Learned potentials proposed poses and paths, and rev-vdW-DF2 gave the structures and the adsorbates' harmonic vibrations. r²SCAN+rVV10, optB88-vdW and RPBE are single points on those. optB88-vdW is close kin to rev-vdW-DF2, so their agreement shows little. RPBE has no dispersion, and can leave a molecule unbound on those structures, which acts as a false barrier to its landing, so its kinetics means little for bulky precursors.", "network": "The steps were listed by rule: the loss of each ligand, the scissions of small fragments, chosen transfers of H and of ligands, and the ways to volatile products. A step outside that list may be faster. A metal complex or silane that any of our cycles doses is taken only in the pose in which it lands, even where a step makes it on the face. Some have a form that is lower by 0.2 to about 2 eV, so such a step can be far too slow.", "rates": "Harmonic transition-state theory, on the adsorbates' own modes less a saddle's lowest, with those under 50 cm⁻¹ raised to that, and ideal gases with their full entropy. There's no tunnelling, and equivalent paths count once. Diffusion and a molecule's landing in its adsorbed state are assumed to have no barrier. An atom joins or leaves a solid, with no barrier, as a bare adatom. On a flat face a lone one usually lies well above the solid, so the last ligand may leave more easily at a real step or island. A metal atom can also do so with one of the face's O, as at a kink, and in a further run with one halogen. Either can give etching, which may or may not be real. Where DFT's layers of a compound film's own elements, or of Al or Zn, gather into islands, atoms also pass straight between those and the solids, which can speed etching as well as growth, though a step's values are a lone adatom's. Other atoms first have to leave theirs.", "simulation": "Our own mean-field rate equations, with 15 sites a nm² and nothing fitted to measurements, ran from the clean face for up to 100 cycles. Residues can go on building up for thousands, so even a growth that isn't marked as still changing may later fall, or stop. By-products never return, one with a metal, Si or B but no C or H leaves no faster than its vapour pressure in that functional allows (where it isn't also a reactant, and the calculated solids and 100 Pa of O2 can make it up; RPBE's is often many powers of ten above the others', and can give false etching), and the face keeps its structure. In a cycle, residues stay on top and block the face, and a solid that their chemical potentials favour is only noted. The precursor was also run by itself, on the steps that all its cycles on this face share, and once more with its metal's carbides, nitrides, oxides and phosphides free to grow and one atomic layer of the film within reach. Any carbon of its own can also become graphite, with no barrier, in a third such run, and in no other. In those three its own O, and its N except on a nitride, are crowded as its other fragments are. No other solid has a surface of its own, so the model can miss the growth of an oxide that ends a real window. The cycles ended sooner only where they repeated exactly, or were very slow to integrate. Any others are marked as still changing if their deposit varied by over 5% plus 0.005 atoms a nm² in the last 30, unless they swing. A swing's mean can depend on the time steps. The metal and each calculated compound of the film's two elements can grow, with no barrier to nucleation or to mixing, though a bare metal atom reaches a compound only through its pure solid, and one atomic layer of the earlier film can react in each cycle, or in the whole of a reactant's run by itself. Many windows rest on that depth. Si or B that nothing takes up stays adsorbed, so its dose limits itself by assumption. Bare foreign adatoms that are under 1e-20 a site name no solid, unless the face also holds islands of them, or bare carbon chains.", "crowding": "A fragment's binding weakens as in DFT's layers of it, or of one with the same two or more atoms other than H, and steeply beyond the densest, which a small cell can make too sharp for a large ligand. Any other, and NH3, is raised by the layer's spreading pressure times its van der Waals footprint, and if it's volatile by at most its binding. Any attraction in DFT's layers is left out, unless single atoms gather into islands. A gas with a calculated vapour pressure counts as volatile above 1e-4 Pa, a sharp switch that can itself start or stop the growth. Only this cycle's own layers lend their curves, so another cycle on this face may crowd the same fragment differently. A molecule that may lie on top of the layer takes almost no room, so one that evaporates slowly can pile up past a layer. A metal complex's saddle is raised as its reactants are, and any other by the mean of its two sides. There are no hydrogen bonds between unlike species, so NH3 and H2O are hindered too much. In 5678 of our rev-vdW-DF2 calculations of a fragment or a saddle in a layer of another, made after this rule was chosen, the mean rise was 0.52 eV, and 0.80 eV by this rule, whose mean error was 0.50 eV (77% of the rises' mean size). 40% of those layers were of O, CO, Cl or F, and 75% on pure metals. A full layer can jam, since a step's products need their whole size in it, which can give a false lack of growth. Growth can be very sensitive to those sizes: making one residue 7% smaller cut one cycle's a hundredfold, and giving fragments that differ only in H their own sizes, in place of one, moved some onsets by over 200 K, in several functionals alike. The model also assumes that H crowds only H, that bare metal atoms crowd only each other, that a co-reactant's own O, N, halogen, Si, B, Al or Zn species crowd only each other (but for O beside a halide or oxide precursor), and that all the rest crowd each other. In DFT's layers those groups do crowd each other. The assumption stands in for a real layer's defects and for reactions on top of it, so the groups' amounts can add up to more than a real face holds. One further run has a single group."}, "checks_against_measurements": ["This model missed our pass mark against published processes (70% of each outcome right, and temperatures within 50 K, better than guessing their median and 75% in order). So did an earlier version, whose cases guided its changes. It ran at its own doses, on flat faces, and is fitted to no case, but wasn't built blind to any. Growth counted, self-limited or not, at any temperature that the paper tried, unless one foreign solid stayed favoured. The figures are rev-vdW-DF2's. Its new cases are too few for a pass. Of 6 processes that grew the metal, it grew it in 3, but all of those are just old cases with one more dose. In 6 that grew an oxide or a nitride, it grew no metal, but nothing else either. For 7 precursors, its temperatures of decomposition were a mean 219 K from the published ones (42% of the absolute temperature; +162 K with its sign), or 120 K (23%; +40 K) if their carbon can become graphite, against 85 K for guessing their median. Many of the published ones are only upper bounds, and one is disputed. On the old cases, which are no test of the changes, it grew the metal in 19 of the 24 that did (RPBE in 4, and rev-vdW-DF2 in 2 if every adsorbate crowds every other), and wrongly in 3 of the 11 that didn't. It was off by 78 K (16%; +58 K) in 18 lowest reported temperatures of growth, against 47 K for guessing, and by 267 K (50%; +255 K) in 8 of decomposition, or 126 K (24%; +37 K) with graphite, against 86 K. Temperatures outside 50 to 650 °C count as those ends, and without graphite 9 of the 15 precursors didn't decompose below 650 °C. Most of the processes that grew the metal burn the ligands of Ru, Rh or Ir, and none confirms the model's growth from a chloride, or of a silicide or an aluminide.", "Against the tabulated enthalpies of 26 whole reactions of 12 precursors (halides, carbonyls and RuO₄), for each molecule of precursor, the mean absolute error was 1.57 eV (47% of the mean size) in rev-vdW-DF2, 1.59 (47%) in r²SCAN+rVV10, 1.94 (57%) in optB88-vdW and 1.76 (52%) in RPBE. Every one was too far uphill in every method, so the methods' spread doesn't show this error. VASP repeated three of them in all but RPBE, and was a further 0.05 to 0.36 eV uphill (2% to 13% of the error). In rev-vdW-DF2, 93 differences between them of over 0.3 eV (5.1 on average) were 15% off, and 95% had the right sign. So rev-vdW-DF2 missed our pass mark (0.5 eV and 15%). For 3 that burn two precursors' ligands, the mean absolute error was 5.53 eV (8.9% of the mean size) in rev-vdW-DF2, 4.46 (7.1%) in r²SCAN+rVV10, 5.67 (9.1%) in optB88-vdW and 4.88 (7.8%) in RPBE. So rev-vdW-DF2 missed our pass mark (the same).", "Against 15 barriers of small molecules on Ru, Rh, Ir and NiAl, derived from measurements (three are those of functionals that match molecular beams, one of them RPBE), the mean absolute error was 0.41 eV (46% of the mean size) in rev-vdW-DF2, 0.50 (55%) in r²SCAN+rVV10, 0.35 (39%) in optB88-vdW and 0.16 (18%) in RPBE. On average rev-vdW-DF2 put the 7 from the gas 0.56 eV (77%) too low, the 5 splittings on the surface 0.29 eV (31%) too low and the 3 recombinations 0.28 eV (22%) too high. In rev-vdW-DF2, 29 differences between them of over 0.2 eV (0.87 on average) were 58% off, and 86% had the right sign. So rev-vdW-DF2 missed our pass mark (0.2 eV and 25%, with differences under 50% off and 85% right in sign). RPBE met it. Trends between faces are barely tested. No measured case had a halogen, a precursor or a large ligand, or was on Mo or a silicide.", "Against 9 binding energies of H, O and small molecules on Ru, Rh and Ir, derived from measurements, the mean absolute error was 0.33 eV (29% of the mean size) in rev-vdW-DF2, 0.49 (43%) in r²SCAN+rVV10, 0.33 (29%) in optB88-vdW and 0.29 (25%) in RPBE. In rev-vdW-DF2, all of them were too strong. RPBE's error is mostly that of NH₃ and two alkanes, which it binds too weakly or not at all. In rev-vdW-DF2, 7 differences between them of over 0.2 eV (0.61 on average) were 25% off, and 100% had the right sign. So rev-vdW-DF2 missed our pass mark (0.2 eV and 25%, with differences under 50% off and 85% right in sign). Trends between faces are barely tested. No measured case had a halogen, a precursor or a large ligand, or was on Mo or a compound."], "this_network": {"fragments": 28, "steps": {"with a saddle": 34, "with no saddle on their lowest proposed path": 2, "with an estimated top": 1, "dropped, since a fragment of theirs falls apart by itself": 1}, "layers": 7}, "how_steps_are_given": "Each functional's list is the reaction energy and the barrier (electronic, in eV), and log10 of the rate constant per second at 200, 300 and 400 °C. All are for the bare face, and count from reactants that lie apart, so crowding changes them. A rate is the constant times each reactant's coverage, and a landing's is for one site at its dose's pressure. The bonds and the prefactor are rev-vdW-DF2's, and the prefactor goes with the electronic barrier at 300 °C. The lists of fastest steps rank only scissions, chosen transfers and desorption, and not additions or most other reverse steps, which may be faster.", "cycle": {"simulation": "rev-vdW-DF2's at 275 °C", "outcome": "self-limited growth; a dose converts or removes nearly all of the main solid within reach, so the amounts may depend on that assumed depth", "its last cycle's balance for each Nb atom, to two figures, without traces but with side reactions, which an endless supply of gas can make huge": "NbF5(g) + 5 Si2H6(g) → NbSi2(s) + 1.1 SiF4(g) + 0.072 SiH2F2(g) + 0.17 SiH3F(g) + 1.5 H2(g) + 6.7 SiH4(g)", "route": "One closed route along that cycle's net flows, for one unit of NbSi2. Others run beside it, so its net reaction needn't be the balance.", "net": {"reaction": "NbF5(g) + 13/2 Si2H6(g) → NbSi2(s) + 5/4 SiF4(g) + 39/4 SiH4(g)", "electronic energy, and free energy at 200, 300 and 400 °C with each gas at 1 bar, in eV": {"rev-vdW-DF2": [-4.48, -5.86, -6.11, -6.35], "r²SCAN+rVV10": [-4.78, -6.15, -6.41, -6.64], "optB88-vdW": [-4.08, -5.45, -5.71, -5.94], "RPBE": [-3.52, -4.89, -5.15, -5.38]}, "agreement": "The functionals agree on the sign at 300 °C, where they differ by up to 1.26 eV, or 22% of its mean size.", "by_other_methods": {"about": "Enthalpy at 298 K, partly from measurement. The gases and the solid's free atoms are in each method, in Gaussians, with rev-vdW-DF2's vibrations. The atoms condense by their elements' measured enthalpies of sublimation (CRC Handbook, 2000), and a compound forms from its elements in rev-vdW-DF2. It has no spin–orbit coupling, whose lowering of a heavy atom would put deposition further downhill. No rate or simulation uses it. Against the tabulated enthalpies of 12 reductions of gaseous halides and oxides by H₂, the mean absolute error was 0.46 eV (20% of the mean size) in ωB97M-V, 0.55 (23%) in ωB97M(2) and 0.35 (15%) in CCSD(T). So ωB97M-V missed our pass mark (0.5 eV and 15%). On the 26 reactions by which the slabs' methods were checked, the mean absolute error was 0.72 eV (21% of the mean size) in ωB97M-V, 0.85 (25%) in ωB97M(2) and 0.32 (9.4%) in CCSD(T). On the 3 that burn ligands, the mean absolute error was 1.68 eV (2.7% of the mean size) in ωB97M-V, 1.68 (2.7%) in ωB97M(2) and 0.32 (2.1%) in CCSD(T) (on the 1 that gave a value). No scored case had Rh or Ir.", "enthalpy_at_25_°C_eV": {"CCSD(T)": -6.43, "ωB97M-V": -6.08, "ωB97M(2)": -6.0}}}, "doses": [{"dose": "NbF5", "sum": "1.321 NbSi2(s) + NbF5(g) → 0.4643 Nb5Si3(s) + 5/4 SiF4(g)", "steps": [{"step": "NbF5(g) → NbF5*", "rev-vdW-DF2": [-0.71, 0.0, 3.8, 3.7, 3.7], "r²SCAN+rVV10": [-1.01, 0.0, 3.8, 3.7, 3.7], "optB88-vdW": [-0.78, 0.0, 3.8, 3.7, 3.7], "RPBE": [0.67, 0.67, -8.5, -7.1, -6.0]}, {"step": "NbF5* → NbF4* + F*", "rev-vdW-DF2": [-0.71, 0.01, 12.5, 12.6, 12.6], "r²SCAN+rVV10": [-0.67, 0.03, 12.4, 12.5, 12.5], "optB88-vdW": [-0.71, 0.01, 12.5, 12.5, 12.6], "RPBE": [-1.14, 0.0, 13.0, 13.0, 12.9], "bonds_at_the_saddle": "Nb–F 2.71 Å", "log10_prefactor": 12.7}, {"step": "NbF4* → NbF3* + F*", "rev-vdW-DF2": [-0.24, 0.47, 7.4, 8.2, 8.8], "r²SCAN+rVV10": [-0.5, 0.18, 10.5, 10.8, 11.0], "optB88-vdW": [-0.2, 0.45, 7.6, 8.4, 9.0], "RPBE": [0.03, 0.63, 5.6, 6.8, 7.6], "bonds_at_the_saddle": "Nb–F 3.55 Å", "log10_prefactor": 12.4}, {"step": "NbF3* → NbF2* + F*", "note": "Its lowest proposed path had no saddle. Any further barrier is the height of a pose on that path over the lowest one.", "rev-vdW-DF2": [-0.15, 0.08, 11.8, 11.9, 12.0], "r²SCAN+rVV10": [-0.22, 0.22, 10.3, 10.7, 11.0], "optB88-vdW": [-0.13, 0.12, 11.3, 11.6, 11.7], "RPBE": [-0.2, 0.01, 12.6, 12.6, 12.6], "log10_prefactor": 12.6}, {"step": "NbF2* → NbF* + F*", "rev-vdW-DF2": [-0.36, 0.47, 7.7, 8.6, 9.2], "r²SCAN+rVV10": [-0.28, 0.69, 5.4, 6.7, 7.6], "optB88-vdW": [-0.29, 0.52, 7.2, 8.2, 8.9], "RPBE": [-0.41, 0.39, 8.6, 9.3, 9.8], "bonds_at_the_saddle": "Nb–F 3.17 Å", "log10_prefactor": 12.8}, {"step": "NbF* → Nb* + F*", "rev-vdW-DF2": [0.86, 0.86, 3.1, 4.8, 6.0], "r²SCAN+rVV10": [0.6, 0.85, 3.2, 4.7, 5.8], "optB88-vdW": [0.85, 0.85, 3.2, 4.9, 6.0], "RPBE": [1.08, 1.08, 0.8, 2.9, 4.4], "bonds_at_the_saddle": "Nb–F 2.82 Å", "log10_prefactor": 12.4}, {"step": "Nb* → Nb(s)", "reaction_energy_eV": {"rev-vdW-DF2": -0.3, "r²SCAN+rVV10": 0.05, "optB88-vdW": -0.34, "RPBE": -0.16}}, {"step": "SiF4* → SiF4(g)", "times": "5/4", "rev-vdW-DF2": [0.22, 0.22, 12.9, 13.1, 13.1], "r²SCAN+rVV10": [0.26, 0.26, 12.5, 12.8, 13.0], "optB88-vdW": [0.3, 0.3, 12.1, 12.5, 12.7], "RPBE": [-0.08, 0.0, 13.0, 13.1, 13.1], "log10_prefactor": 15.0}, {"step": "SiF3* + F* → SiF4*", "times": "5/4", "rev-vdW-DF2": [0.31, 0.95, 2.0, 3.7, 5.0], "r²SCAN+rVV10": [0.27, 0.94, 2.1, 3.9, 5.1], "optB88-vdW": [0.26, 0.91, 2.4, 4.1, 5.3], "RPBE": [-0.02, 0.86, 3.0, 4.6, 5.7], "bonds_at_the_saddle": "Si–F 1.73 Å", "log10_prefactor": 12.1}, {"step": "SiF2* + F* → SiF3*", "times": "5/4", "rev-vdW-DF2": [-0.26, 0.0, 12.9, 12.9, 12.8], "r²SCAN+rVV10": [-0.26, 0.0, 12.9, 12.8, 12.7], "optB88-vdW": [-0.29, 0.0, 12.9, 12.8, 12.8], "RPBE": [-0.35, 0.0, 13.0, 13.1, 13.1], "bonds_at_the_saddle": "Si–F 2.23 Å", "log10_prefactor": 12.9}, {"step": "5/7 NbSi2(s) → 1/7 Nb5Si3(s) + Si*", "times": "13/4", "reaction_energy_eV": {"rev-vdW-DF2": 0.27, "r²SCAN+rVV10": 0.28, "optB88-vdW": 0.15, "RPBE": 0.23}}, {"step": "1/2 Nb(s) + Si* → 1/2 NbSi2(s)", "times": "2", "reaction_energy_eV": {"rev-vdW-DF2": -0.68, "r²SCAN+rVV10": -0.78, "optB88-vdW": -0.56, "RPBE": -0.66}}, {"step": "Si* + F* → SiF*", "times": "5/4", "rev-vdW-DF2": [-0.3, 0.96, 2.9, 4.7, 5.9], "r²SCAN+rVV10": [-0.28, 1.02, 2.3, 4.2, 5.5], "optB88-vdW": [-0.19, 1.04, 2.1, 4.0, 5.4], "RPBE": [-0.39, 1.03, 2.2, 4.1, 5.4], "bonds_at_the_saddle": "F–Si 2.00 Å", "log10_prefactor": 13.2}, {"step": "SiF* + F* → SiF2*", "times": "5/4", "rev-vdW-DF2": [0.26, 0.7, 5.3, 6.6, 7.6], "r²SCAN+rVV10": [0.33, 0.83, 3.9, 5.5, 6.6], "optB88-vdW": [0.16, 0.69, 5.5, 6.8, 7.7], "RPBE": [0.17, 0.77, 4.7, 6.1, 7.1], "bonds_at_the_saddle": "F–Si 1.93 Å", "log10_prefactor": 12.8}]}, {"dose": "Si2H6", "sum": "0.4643 Nb5Si3(s) + 13/2 Si2H6(g) → 2.321 NbSi2(s) + 39/4 SiH4(g)", "steps": [{"step": "Si2H6(g) → Si2H6*", "times": "13/2", "rev-vdW-DF2": [-0.98, 0.0, 5.0, 5.0, 4.9], "r²SCAN+rVV10": [-1.0, 0.0, 5.0, 5.0, 4.9], "optB88-vdW": [-0.82, 0.0, 5.0, 5.0, 4.9], "RPBE": [-0.14, 0.0, 2.7, 2.5, 2.5]}, {"step": "Si2H6* → SiH3SiH2* + H*, with no saddle by assumption", "times": "13/2", "note": "Many starts of Si2H6* fell apart as they relaxed on the learned potential PET-MAD, so the simulation lets it split and rejoin with no saddle, beside any path that has one. DFT didn't test that.", "reaction_energy_eV": {"rev-vdW-DF2": -1.02, "r²SCAN+rVV10": -1.2, "optB88-vdW": -0.77, "RPBE": -0.79}}, {"step": "SiH3SiH2* → SiH2* + SiH3*", "times": "13/2", "rev-vdW-DF2": [-0.34, 0.84, 4.1, 5.8, 6.9], "r²SCAN+rVV10": [-0.31, 0.93, 3.2, 5.0, 6.2], "optB88-vdW": [-0.48, 0.59, 6.8, 8.0, 8.8], "RPBE": [-0.38, 0.87, 3.8, 5.5, 6.6], "bonds_at_the_saddle": "Si–Si 3.87 Å", "log10_prefactor": 13.2}, {"step": "SiH2* → SiH* + H*", "times": "13/4", "rev-vdW-DF2": [-0.38, 0.03, 13.0, 13.1, 13.1], "r²SCAN+rVV10": [-0.47, 0.01, 13.0, 13.1, 13.1], "optB88-vdW": [-0.39, 0.04, 13.0, 13.1, 13.1], "RPBE": [-0.31, 0.08, 12.7, 12.8, 12.8], "bonds_at_the_saddle": "Si–H 1.97 Å", "log10_prefactor": 13.3}, {"step": "SiH* → Si* + H*", "times": "13/4", "rev-vdW-DF2": [0.01, 0.75, 6.1, 7.4, 8.3], "r²SCAN+rVV10": [0.0, 0.91, 4.4, 6.0, 7.1], "optB88-vdW": [-0.05, 0.79, 5.7, 7.1, 8.1], "RPBE": [0.01, 0.77, 5.9, 7.2, 8.2], "bonds_at_the_saddle": "Si–H 1.95 Å", "log10_prefactor": 14.0}, {"step": "1/7 Nb5Si3(s) + Si* → 5/7 NbSi2(s)", "times": "13/4", "reaction_energy_eV": {"rev-vdW-DF2": -0.27, "r²SCAN+rVV10": -0.28, "optB88-vdW": -0.15, "RPBE": -0.23}}, {"step": "SiH2* + H* → SiH3*", "times": "13/4", "rev-vdW-DF2": [0.4, 0.55, 7.9, 8.8, 9.5], "r²SCAN+rVV10": [0.42, 0.62, 7.1, 8.2, 9.0], "optB88-vdW": [0.23, 0.57, 7.6, 8.7, 9.4], "RPBE": [0.38, 0.55, 7.9, 8.8, 9.5], "bonds_at_the_saddle": "Si–H 2.27 Å", "log10_prefactor": 13.7}, {"step": "SiH3* + H* → SiH4*", "times": "39/4", "rev-vdW-DF2": [0.51, 0.54, 7.5, 8.5, 9.2], "r²SCAN+rVV10": [0.61, 0.65, 6.4, 7.6, 8.5], "optB88-vdW": [0.59, 0.64, 6.6, 7.8, 8.5], "RPBE": [0.5, 0.54, 7.5, 8.6, 9.3], "bonds_at_the_saddle": "Si–H 1.98 Å", "log10_prefactor": 13.2}, {"step": "SiH4* → SiH4(g)", "times": "39/4", "rev-vdW-DF2": [0.85, 0.85, 7.3, 8.8, 9.9], "r²SCAN+rVV10": [0.91, 0.91, 6.7, 8.3, 9.4], "optB88-vdW": [0.69, 0.69, 9.1, 10.3, 11.1], "RPBE": [0.22, 0.22, 13.0, 13.1, 13.1], "log10_prefactor": 16.3}]}]}, "competing_reactions": {"fastest_steps_of_each_reactant_and_ligand": {"NbF5*": [{"step": "NbF5* → NbF4* + F*", "values": "as above"}, {"step": "NbF5* → NbF5(g)", "rev-vdW-DF2": [0.71, 0.71, 10.6, 11.8, 12.6], "r²SCAN+rVV10": [1.01, 1.01, 7.4, 9.1, 10.3], "optB88-vdW": [0.78, 0.78, 9.9, 11.1, 12.0], "RPBE": [-0.67, 0.0, 13.0, 13.1, 13.1], "log10_prefactor": 18.0}, {"step": "NbF5* + Si* → NbF4* + SiF*", "rev-vdW-DF2": [-1.01, 0.63, 6.3, 7.4, 8.2], "r²SCAN+rVV10": [-0.95, 0.82, 4.2, 5.7, 6.8], "optB88-vdW": [-0.9, 0.73, 5.1, 6.5, 7.4], "RPBE": [-1.53, 0.64, 6.2, 7.3, 8.2], "bonds_at_the_saddle": "Nb–F 2.02 Å, F–Si 2.27 Å", "log10_prefactor": 12.9}], "Si2H6*": [{"step": "Si2H6* → SiH3SiH2* + H*", "rev-vdW-DF2": [-1.02, 0.0, 13.0, 13.1, 13.1], "r²SCAN+rVV10": [-1.2, 0.0, 13.0, 13.1, 13.1], "optB88-vdW": [-0.77, 0.01, 13.0, 13.1, 13.1], "RPBE": [-0.79, 0.01, 13.0, 13.1, 13.1], "bonds_at_the_saddle": "Si–H 1.92 Å", "log10_prefactor": 13.1}, {"step": "Si2H6* → 2 SiH3*", "rev-vdW-DF2": [-0.96, 0.22, 10.1, 10.5, 10.8], "r²SCAN+rVV10": [-1.08, 0.22, 10.1, 10.5, 10.8], "optB88-vdW": [-1.01, 0.29, 9.4, 9.9, 10.3], "RPBE": [-0.79, 0.33, 9.0, 9.6, 10.0], "bonds_at_the_saddle": "Si–Si 2.45 Å", "log10_prefactor": 12.5}, {"step": "Si2H6* → Si2H6(g)", "rev-vdW-DF2": [0.98, 0.98, 6.3, 8.1, 9.3], "r²SCAN+rVV10": [1.0, 1.0, 6.1, 7.9, 9.2], "optB88-vdW": [0.82, 0.82, 8.0, 9.5, 10.5], "RPBE": [0.14, 0.14, 13.0, 13.1, 13.1], "log10_prefactor": 16.7}]}, "the_precursor_alone": {"about": "One dose and purge of the precursor on the clean face at 400 °C, in rev-vdW-DF2's simulation.", "gases_given_off_less_taken_up_per_nm2": {"NbF5(g)": -7.3, "SiF4(g)": 6.3, "NbF4(g)": 1.7, "SiF2(g)": 0.047}, "left_on_each_nm2": {"NbF*": 4.5, "F*": 0.35}, "one_of_its_routes": "0.1786 NbSi2(s) + NbF5(g) → 0.03571 Nb5Si3(s) + NbF4(g) + 1/4 SiF4(g)", "steps": [{"step": "NbF5(g) → NbF5*", "values": "as above"}, {"step": "NbF5* → NbF4* + F*", "values": "as above"}, {"step": "NbF4* → NbF4(g)", "rev-vdW-DF2": [2.17, 2.17, -4.8, -0.9, 1.7], "r²SCAN+rVV10": [2.27, 2.27, -5.9, -1.9, 0.9], "optB88-vdW": [2.2, 2.2, -5.1, -1.2, 1.5], "RPBE": [1.26, 1.26, 4.9, 7.0, 8.5], "log10_prefactor": 18.1}, {"step": "5/7 NbSi2(s) → 1/7 Nb5Si3(s) + Si*", "times": "1/4", "values": "as above"}, {"step": "Si* + F* → SiF*", "times": "1/4", "values": "as above"}, {"step": "SiF* + F* → SiF2*", "times": "1/4", "values": "as above"}, {"step": "SiF2* + F* → SiF3*", "times": "1/4", "values": "as above"}, {"step": "SiF3* + F* → SiF4*", "times": "1/4", "values": "as above"}, {"step": "SiF4* → SiF4(g)", "times": "1/4", "values": "as above"}]}, "by_thermodynamics": {"about": "Each reactant's most favourable overall reaction by itself or with the film, whatever its rate, among the calculated solids and this network's gases, by rev-vdW-DF2's free energy at 300 °C.", "NbF5": {"reaction": "1.321 NbSi2(s) + NbF5(g) → 0.4643 Nb5Si3(s) + 5/4 SiF4(g)", "electronic energy, and free energy at 200, 300 and 400 °C with each gas at 1 bar, in eV": {"rev-vdW-DF2": [-1.81, -1.79, -1.79, -1.8], "r²SCAN+rVV10": [-2.28, -2.26, -2.26, -2.26], "optB88-vdW": [-1.94, -1.92, -1.92, -1.92], "RPBE": [-1.56, -1.54, -1.54, -1.54]}, "agreement": "The functionals agree on the sign at 300 °C, where they differ by up to 0.72 eV, or 38% of its mean size."}, "Si2H6": {"reaction": "Si2H6(g) → 2 Si(s) + 3 H2(g)", "electronic energy, and free energy at 200, 300 and 400 °C with each gas at 1 bar, in eV": {"rev-vdW-DF2": [-0.58, -1.56, -1.74, -1.92], "r²SCAN+rVV10": [-0.48, -1.46, -1.64, -1.82], "optB88-vdW": [-0.52, -1.49, -1.67, -1.86], "RPBE": [-0.12, -1.1, -1.28, -1.46]}, "agreement": "The functionals agree on the sign at 300 °C, where they differ by up to 0.46 eV, or 29% of its mean size."}}, "decomposition_in_the_gas": {"method": "Single points in Gaussian bases in our DFT code, on PBE0-D3(BJ) structures, for the single steps that a search with the learned potential OrbMol-v2 found likeliest. Saddles have transition-state theory's rates, and bonds that break without one a ceiling, from rejoining at every collision. The rates are for 10 Pa of the vapour in 100 Pa of N2, and are forward ones alone, so less is lost where the products rejoin. Surfaces, chains and routes of several steps aren't counted, and can be far faster. Against 5 measured rates of silanes' and aluminium alkyls' eliminations at high pressure, the rates were off by a mean factor of 18.1 in ωB97M-V, 19.8 in PBE0-D3(BJ) and 86.0 in r²SCAN-D4. As free-energy barriers, in ωB97M-V, 8 differences between them of over 0.2 eV (0.68 on average) were 29% off, and 100% had the right sign. So ωB97M-V missed our pass mark (tenfold, with differences under 50% off and 85% right in sign). No transition metal's rate was checked, nor the slowing at low pressure. These rates aren't in the simulation.", "NbF5": {"fastest_at_400_°C": "NbF5 → NbF4 + F", "doubts": ["Some of these results are doubtful; see the notes after them."], "log10 of a ceiling on the calculated channels' forward rate per second at 200, 300 and 400 °C": {"ωB97M-V": [-38.3, -28.5, -21.6], "PBE0-D3(BJ)": [-37.7, -28.0, -21.2], "r²SCAN-D4": [-41.2, -30.9, -23.7], "ωB97M(2)": [-39.0, -29.1, -22.1], "CCSD(T)": [-38.6, -28.7, -21.8]}, "notes_on_the_results": {"doubts": ["The splitting of Nb2F10 or Nb3F15 isn't counted as decomposition. In ωB97M-V, 25.3% of the formula units in 10 Pa are single NbF5 at 100 °C, and 100% at 400 °C. The total lacks their reactions with each other, and the oligomers' own channels."]}}, "Si2H6": {"fastest_at_400_°C": "Si2H6 → SiH4 + SiH2", "doubts": ["Some of these results are doubtful; see the notes after them."], "log10 of the calculated channels' forward rate per second at 200, 300 and 400 °C": {"ωB97M-V": [-7.6, -3.8, -1.2], "PBE0-D3(BJ)": [-9.8, -5.4, -2.5], "r²SCAN-D4": [-9.9, -5.5, -2.6], "ωB97M(2)": [-8.0, -4.1, -1.5], "CCSD(T)": [-8.0, -4.1, -1.5]}, "notes_on_the_results": {"doubts": ["This molecule is one of the check's. At 327 °C and high pressure, ωB97M-V's rate for single molecules is 25 times too fast."]}}}}, "simulated_growth": {"about": "Simulated every 25 °C. Growth is the metal's atoms a nm² in the last cycle, and counts from 0.15. It's unlimited, as in chemical vapour deposition, if it's over 30 or if a dose of the precursor by itself still deposits over a quarter as much after 200 to 1,900 s of it, on the shared steps, which lack any traps or routes that this cycle's add. That deposit may then still be changing, by tenfold or more. What one reactant deposits otherwise is named at about that share, and etching is a net loss of the metal. Such rates assume an endless supply of gas. Self-limited growth needn't be saturated, since the cycle may clear the residues that stop a reactant by itself. A window is where growth is self-limited, the metal's share of the deposit is within 9 at.% of the film's, the precursor doesn't go on depositing with its residues, and no foreign solid is named. One is named only if it's favoured at the end of every dose (in unlimited growth, of the precursor's), among the elements and the incomplete set of compounds, nearly all binary, that were calculated. The face also has to hold over one atom a nm² of each of its foreign elements, even if only in whole ligands, so a solid may be favoured within a window too. Of several, the one that gains most for each of its atoms is named, though another may be more stable. Where the cycles swing, and no solid passes that test in all of them, one that passes it in over half of them is named. All four functionals put every checked deposition from a halide, a carbonyl or RuO4 too far uphill, by about half of its enthalpy's mean size, so a lack of growth, or etching, may be false even where they agree.", "doubt": "In rev-vdW-DF2 at 150 to 400 °C a dose converts or removes nearly all of the main solid in the one layer within reach, so with a deeper reach it might go on. Near or below the simulated amounts of H* and Si*, DFT's layers rebuild the face or react, so their saturation is unsure, and a real face may go on reacting.", "rev-vdW-DF2": {"outcomes": {"50 to 100 °C": "self-limited growth, off the film's composition", "125 °C": "self-limited growth", "150 to 650 °C": "self-limited growth; a dose converts or removes nearly all of the main solid within reach, so the amounts may depend on that assumed depth"}, "°C": [100, 150, 200, 250, 300, 350, 400], "Nb in a cycle": [5.1, 12, 12, 12, 13, 13, 12], "Si in a cycle": [5.1, 24, 24, 25, 26, 26, 25], "Nb from the precursor alone": [-0.011, -0.01, -0.03, -0.033, -0.031, -0.061, "etches all within reach"]}, "r²SCAN+rVV10": {"outcomes": {"50 °C": "no growth of NbSi2, with solid NbH2 (which is unstable to its elements at 300 °C, and so stands for an impure film) favoured", "75 °C": "self-limited growth, off the film's composition, with solid NbH2 (which is unstable to its elements at 300 °C, and so stands for an impure film) favoured", "100 to 125 °C": "self-limited growth, off the film's composition", "150 to 550 °C": "self-limited growth; a dose converts or removes nearly all of the main solid within reach, so the amounts may depend on that assumed depth", "575 to 650 °C": "etching; a dose converts or removes nearly all of the main solid within reach, so the amounts may depend on that assumed depth"}, "°C": [100, 150, 200, 250, 300, 350, 400], "Nb in a cycle": [1.6, 8.4, 12, 12, 12, 13, 13], "Si in a cycle": [0.98, 17, 24, 24, 25, 26, 27], "Nb from the precursor alone": [0, -0.068, -0.03, -0.043, -0.099, "etches all within reach", "etches all within reach"], "at_50_°C_where_the_cycles_give_no_growth": {"left_on_each_nm2": {"H*": 12, "Nb*": 7.8, "NbF*": 4.8, "SiH3SiH2*": 3.4}, "most_limiting_step": "NbF5* → NbF4* + F*, in the dose and purge of NbF5. Its barrier on the bare face is 0.03 eV. Made ten times faster both ways, it raises the growth a few cycles later from 0.039 to 0.09, the most of 14 tried that pile up no residue. Over the last 20 of 200 more cycles the mean growth is 0.089 with that haste, and 0.038 without."}}, "optB88-vdW": {"outcomes": {"50 to 125 °C": "self-limited growth", "150 to 600 °C": "self-limited growth; a dose converts or removes nearly all of the main solid within reach, so the amounts may depend on that assumed depth", "625 °C": "no growth of NbSi2; a dose converts or removes nearly all of the main solid within reach, so the amounts may depend on that assumed depth", "650 °C": "etching; a dose converts or removes nearly all of the main solid within reach, so the amounts may depend on that assumed depth"}, "°C": [100, 150, 200, 250, 300, 350, 400], "Nb in a cycle": [5.4, 12, 12, 12, 13, 13, 12], "Si in a cycle": [11, 25, 24, 25, 26, 26, 24], "Nb from the precursor alone": [-0.0051, -0.05, -0.052, -0.032, -0.051, "etches all within reach", "etches all within reach"]}, "RPBE": {"outcomes": {"50 to 650 °C": "no growth of NbSi2"}, "°C": [100, 150, 200, 250, 300, 350, 400], "Nb in a cycle": [0, 0, 0, 0, 0, 0, 0], "Si in a cycle": [0, 0, 0, 0, 0, 0, 0], "Nb from the precursor alone": [0, 0, 0, 0, 0, 0, 0], "at_400_°C_where_the_cycles_give_no_growth": {"left_on_each_nm2": {"Si*": 14}, "most_limiting_step": "NbF4* → NbF3* + F*, in the dose and purge of NbF5. Its barrier on the bare face is 0.63 eV. Made ten times faster both ways, it raises the growth a few cycles later from 1.3e-06 to 6.1e-06, the most of 14 tried that pile up no residue. Over the last 20 of 200 more cycles the mean growth is 6.1e-06 with that haste, and 1.3e-06 without."}}, "rev-vdW-DF2, if every adsorbate crowds every other": {"50 °C": "self-limited growth, off the film's composition", "75 to 325 °C": "self-limited growth", "350 to 650 °C": "no growth of NbSi2"}, "rev-vdW-DF2, if a metal atom can join or leave the film with one halogen, as at a kink": {"50 to 75 °C": "self-limited growth, off the film's composition", "100 °C": "self-limited growth, off the film's composition; a dose converts or removes nearly all of the main solid within reach, so the amounts may depend on that assumed depth", "125 °C": "self-limited growth", "150 to 650 °C": "self-limited growth; a dose converts or removes nearly all of the main solid within reach, so the amounts may depend on that assumed depth"}}, "one_simulated_cycle": {"about": "Cycle 3 of rev-vdW-DF2's simulation at 275 °C, on each nm². Only the largest amounts are given.", "doses": [{"dose": "NbF5", "gases_given_off_less_taken_up": {"SiF4(g)": 15, "NbF5(g)": -13, "SiHF3(g)": 0.031, "SiF2(g)": 0.029, "NbF4(g)": 0.012}, "left_after_its_purge": {"NbF*": 2.6, "F*": 2.1}, "change_in_solids": {"NbSi2(s)": -5.0, "Nb5Si3(s)": 3.0, "Nb3Si2(s)": 0.039}}, {"dose": "Si2H6", "gases_given_off_less_taken_up": {"SiH4(g)": 85, "Si2H6(g)": -64, "H2(g)": 19, "SiH3F(g)": 2.2, "SiH2F2(g)": 0.92, "SiHF3(g)": 0.25}, "left_after_its_purge": {"Si*": 14}, "change_in_solids": {"NbSi2(s)": 18, "Nb5Si3(s)": -3.0, "Nb3Si2(s)": -0.039}}]}, "simulated_window_up_to_400_°C": {"rev-vdW-DF2": "125 to 400 °C", "r²SCAN+rVV10": "150 to 400 °C", "optB88-vdW": "50 to 400 °C", "RPBE": "none", "agreement": "The functionals disagree on whether there is one.", "rev-vdW-DF2, if every adsorbate crowds every other": "75 to 325 °C", "rev-vdW-DF2, if a metal atom can join or leave the film with one halogen, as at a kink": "125 to 400 °C", "self-limited growth, without the window's other conditions": {"rev-vdW-DF2": "50 to 400 °C", "r²SCAN+rVV10": "75 to 400 °C", "optB88-vdW": "50 to 400 °C", "RPBE": "none"}}}